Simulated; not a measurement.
{"formula": "BiCmO3", "space_group": "C2/m", "property": "relaxed structure and formation energy", "method": {"name": "r²SCAN", "program": "dft", "known_error": "On compounds of Pa to Cm in our tests, with or without rVV10, it missed over 50 measured formation enthalpies by 0.07 to 0.08 eV per atom and 147 volumes by 2.2% on average."}, "notes": ["DFT took every step of the relaxation. No distortion of lower symmetry was looked for, except any that an order of spins or orbitals brings, so the crystal may be unstable against one.", "The values with spin–orbit coupling rest on a further run, with no atom moved and the spins started along c. All the others leave it out. With Pa to Cm we haven't tested the coupling's effect on the formation energy against measurement, and it can differ much between functionals and between programs.", "The hull is built from a list of measured and predicted phases of these elements, in the same method. Most of those were relaxed by a learned potential and then loosely by DFT, which in a few left the potential's cell as it was.", "In our tests the cohesive energies of Th to Cm missed by up to 1 eV per atom.", "Without spin–orbit coupling, which lowers free atoms of Tl, Pb, Bi and Po, the cohesive energy is too high.", "The density takes Cm's mass number as 247.", "A label such as O1 counts that element's sites, in the structure's order.", "Nearly all the compounds of Cm from which the hull is built are copies of like elements' compounds, so a missing competing phase is likelier than usual.", "Curium has no stable isotope, so this crystal is radioactive.", "The gap in r²SCAN is typically 20 to 30% too narrow, by our tests.", "With spin–orbit coupling a gap in r²SCAN is usually too narrow, so it needn't be nearer the real one than the gap without.", "r²SCAN can choose the wrong magnetic order, or give one to a crystal that really has none."], "caution": "Some of these results are doubtful; see the notes after them.", "values": {"formation_energy_eV_per_atom": -2.392, "energy_above_hull_meV_per_atom": 0, "cohesive_energy_eV_per_atom": 5.31, "band_gap_eV": 1.97, "gap_is_direct": false, "least_direct_gap_eV": 1.99, "density_g_per_cm3": 10.67, "volume_Å3_per_atom": 15.69, "magnetic_order": "antiferromagnetic", "kind_of_order_is_decided_in_this_method": true, "net_moment_μB_per_formula_unit": 0.0, "formation_energy_with_spin_orbit_eV_per_atom": -2.291, "band_gap_with_spin_orbit_eV": 1.24, "dimensions_of_bonding": 3, "is_polar": false, "nearest_neighbours_Å": {"Bi–O": 2.18, "Cm–O": 2.38}, "neighbours": {"Bi": "6 O (4 at 2.18 to 2.27 and 2 at 3.01 Å) [1 more O at 3.13 Å]", "Cm": "7 O at 2.38 to 2.51 Å", "O1": "2 Bi at 2.18 and 2.25 Å and 2 Cm at 2.44 Å", "O2": "3 Cm (1 at 2.38 and 2 at 2.39 Å) and 2 Bi at 3.01 Å", "O3": "2 Bi at 2.27 Å and 2 Cm at 2.40 and 2.51 Å"}, "shortest_distances_of_other_pairs_Å": {"Bi–Bi": 3.59, "Cm–Cm": 3.59, "Bi–Cm": 3.78}, "lowest_mixture_of_other_formulas": [{"formula": "Bi2O3", "space_group": "P2_1/c", "share_of_atoms": 0.5, "formation_energy_eV_per_atom": -1.284, "structure_is_from": "the Materials Project"}, {"formula": "Cm2O3", "space_group": "Ia-3", "share_of_atoms": 0.5, "formation_energy_eV_per_atom": -3.499, "structure_is_by_analogy": true}], "energy_above_that_mixture_meV_per_atom": 0}, "structure": {"cell": {"a": 13.807, "b": 3.776, "c": 6.861, "beta": 118.7}, "sites": [["Bi", "4i", 0.1182, 0, 0.4568], ["Cm", "4i", 0.3668, 0, 0.029], ["O", "4i", 0.0615, 0, 0.7148], ["O", "4i", 0.2403, 0, 0.1724], ["O", "4i", 0.4261, 0, 0.752]], "relaxed_in": "r²SCAN", "before_relaxation": {"source": "a guess, made by putting other elements into another crystal's structure, with its cell estimated from like compounds, by learned potentials and a fit to DFT's volumes", "space_group": "C2/m", "cell": {"a": 13.733, "b": 3.746, "c": 6.784, "beta": 118.87}, "sites": [["Bi", "4i", 0.1197, 0, 0.4577], ["Cm", "4i", 0.3671, 0, 0.0318], ["O", "4i", 0.0624, 0, 0.7191], ["O", "4i", 0.2411, 0, 0.175], ["O", "4i", 0.4261, 0, 0.757]]}}, "notes_on_the_results": {"notes": ["Through its 6 O, Bi shares edges with 3 Bi and 5 Cm, and corners with 4 Cm. Through its 7 O, Cm shares edges with 5 Bi and 5 Cm, and corners with 4 Bi.", "The formation energy is relative to rhombohedral Bi, antiferromagnetic distorted double hcp Cm and O₂ molecules.", "Another structure of this formula, one built by analogy with a form of GdBiO₃, in space group R-3, lies 40 meV per atom above the crystal.", "The relaxed crystal is itself among the listed phases, one built by analogy with a form of SmBiO₃.", "In rougher runs, whose k-points may differ, another magnetic order lies only 0.2 meV per Cm above the one that is given, and has a gap in r²SCAN that is about 0.5 eV narrower.", "The band gap is indirect, from the zone-boundary point k = (1, 0, 0) to the zone-boundary point k = (0, 0, 0.5). The least direct gap lies at the zone-boundary point k = (0, 0, 0.5). Here k is in the reciprocal axes of the conventional cell."]}, "run_times": {"relaxation_and_ground_state": ["r²SCAN single point, 13 runs (spin-polarised): from 25 s (10 atoms, 60 k-points, light settings) to 68 s (20 atoms, 36 k-points, light settings) on 4 vCPUs (Intel Xeon), summing to 8.8 min.", "r²SCAN single point, 6 runs (spin-polarised): from 8 s (20 atoms, 32 k-points, light settings) to 44 s (10 atoms, 240 k-points) on 16 vCPUs, summing to 1.9 min.", "r²SCAN relaxation (10 atoms, 60 k-points, spin-polarised, 8 steps): 60 s on 16 vCPUs (Intel Xeon).", "r²SCAN single point with band energies, 2 runs (10 atoms, 240 k-points, spin-polarised): 32 s (bands at 37 k-points) and 47 s (bands at 113 k-points) on 16 vCPUs.", "r²SCAN single point with band energies (10 atoms, 48 k-points, bands at 11 k-points, spin-polarised): 64 s on 4 vCPUs (Intel Xeon).", "r²SCAN+SOC single point with band energies, 2 runs (10 atoms, 48 k-points): 2.0 min (bands at 11 k-points) and 8.0 min (with a search for the band edges over many further k-points) on 16 vCPUs (Intel Xeon).", "Together these used 4.4 vCPU-hours."]}}